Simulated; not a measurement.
{"formula": "SrY2Si3O10", "space_group": "P-1", "property": "point defect", "of": {"defect": "interstitial O"}, "method": {"name": "HSE06 supercell at one k-point, with the atoms held where r²SCAN left them after a search in PBEsol, and corrected for its size", "program": "VASP 6.6.1, with our DFT code for the band gap and the permittivities, and pydefect 0.10.1 for the correction"}, "notes": ["Charges from +2 to −2 were calculated, in a supercell of 64 atoms whose images lie 9.5 Å apart. There, at one mean-value k-point, away from Γ, VASP relaxed 16 defect structures with PBEsol, and then, with r²SCAN, the best at each charge that the defect held. A relaxation stops, often at its first step in the second functional, once it is predicted to gain under 4 meV more in the first or 8 meV in the second, and that gain is counted. One that runs out of steps may have up to 50 meV left. The size correction (after Kumagai and Oba) uses a static permittivity of 8.7 to 11.2 by axis.", "Each charge's spin was chosen at a k-point that splits degenerate levels, and in PBEsol unless another came close there, so a higher one may be the true one. Only its likeliest places were calculated, so a lower one may have been missed. Only the nearest neighbours are listed, so longer bonds may be left out.", "The remaining notes are on the crystal's structure and ground state.", "The gap in r²SCAN is typically 20 to 30% too narrow, by our tests."], "caution": "Some of these results are doubtful; see the notes after them.", "structure": {"cell": {"a": 6.763, "b": 6.901, "c": 9.281, "alpha": 72.31, "beta": 86.39, "gamma": 88.05}, "sites": [["Sr", "2i", 0.0977, 0.4057, 0.3179], ["Y", "2i", 0.3406, 0.237, 0.6903], ["Y", "2i", 0.3609, 0.7458, 0.9927], ["Si", "2i", 0.1651, 0.8583, 0.3319], ["Si", "2i", 0.1726, 0.2272, 0.0412], ["Si", "2i", 0.3791, 0.755, 0.6273], ["O", "2i", 0.0303, 0.2781, 0.618], ["O", "2i", 0.0329, 0.7088, 0.0371], ["O", "2i", 0.1153, 0.0855, 0.2195], ["O", "2i", 0.2397, 0.8859, 0.4883], ["O", "2i", 0.2698, 0.5445, 0.7169], ["O", "2i", 0.3184, 0.3994, 0.0656], ["O", "2i", 0.3226, 0.1029, 0.9546], ["O", "2i", 0.3308, 0.7427, 0.2506], ["O", "2i", 0.3862, 0.8945, 0.7404], ["O", "2i", 0.4116, 0.2929, 0.4482]], "relaxed_in": "r²SCAN", "starting_structure": "a measured one from the Crystallography Open Database"}, "values": {"host_band_gap_eV": 6.82, "stable_charges": [1, 0, -2], "further_charges_may_be_stable": true, "transition_levels": [{"charges": "+1/0", "above_valence_band_eV": 1.21, "below_conduction_band_eV": 5.6}, {"charges": "0/-2", "above_valence_band_eV": 2.92, "below_conduction_band_eV": 3.9}]}, "ground_state": {"method": "r²SCAN", "program": "our DFT code", "energy_above_hull_meV_per_atom": 0, "magnetic_order": "none"}, "notes_on_the_results": {"notes": ["VASP then ran HSE06 on five of the defect's structures and on the perfect cell, with the atoms held. Those are the states that were stable in r²SCAN or might become so, and the hybrid hasn't tested any other charge. The valence-band top is the perfect cell's highest level, moved by r²SCAN's step from its k-point to the true top, and the gap of 6.8 eV is HSE06's by our DFT code.", "The study in r²SCAN has these doubts. At a charge of +2, but for the move of the valence-band top to HSE06's, holes are bound hardly more deeply than in the perfect crystal, if at all, and may lie on the host. So that charge isn't counted. Whether a charge more positive than +1 is stable isn't known, since that turns on an energy that this method can't give. The hybrid ran only on its structures, so a level beside a charge of +2 isn't settled here either.", "As the Fermi level rises through the gap, the defect's charge goes from +1 to 0, then −2. (+1/0) lies 1.21 eV above the valence-band top and 5.60 eV below the conduction-band bottom. (0/−2) lies 2.92 eV above the valence-band top and 3.90 eV below the conduction-band bottom. It takes more than one electron at once, but there the charge −1 lies 0.07 eV higher, so near that a negative U isn't shown.", "Counting from the valence-band top, the study from r²SCAN's energies, in the same gap, has (+2/+1) at 0.01 eV; (+1/0) at 1.27 eV; (0/−1) at 2.79 eV; (−1/−2) at 2.84 eV. Not all of that study's levels are settled.", "At a charge of −2, it has 2 Si at 1.85 to 1.90 Å, 1 Y at 2.39 Å and 1 Sr at 2.74 Å. At a charge of 0, it has 1 O at 1.56 Å and 1 Si at 1.78 Å. At a charge of +1, with one unpaired electron and 62% of the atoms' spin on one O, it has 1 O at 1.37 Å.", "At a charge of 0, HSE06 leaves a force of 1.4 eV/Å, net of any in the perfect cell, on an atom, so that state might gain up to some tenths of an eV by relaxing.", "HSE06 often makes so wide a gap too narrow, by a few tenths of an eV or, in the widest, by over 2 eV, so levels may lie further from one edge or both than is given, and one just inside the true gap may be missed."], "on_the_method": {"known_error": "This sort of defect wasn't checked systematically, but donors' levels deeper than 0.1 eV were 0.3 eV from measured ones on average, and anion vacancies' 0.5 eV."}}, "run_times": {"this_property": ["Our DFT code, r²SCAN single point (32 atoms, 24 k-points): 6 s on 16 vCPUs (AMD EPYC).", "Our DFT code, HSE06 single point with band energies (32 atoms, 18 k-points, bands at 1 k-point): 2.8 min on 16 vCPUs (AMD EPYC).", "Our DFT code, r²SCAN single point with band energies (32 atoms, 54 k-points, bands at 4 k-points): 13 s on 16 vCPUs (Intel Xeon).", "Our DFT code, r²SCAN DFPT Γ-point phonons, permittivity and Born charges with their ground state (32 atoms, 24 k-points, further k-points of its own for the field's response): 86 s on 16 vCPUs (AMD EPYC).", "pydefect, finite-size charge corrections, 19 runs: 2 to 3 s each on 4 vCPUs, summing to 47 s.", "Its runs, timed or not, include those on the perfect crystal, and the semilocal search for the defect's structures."]}}